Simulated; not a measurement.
{"material": "P-31m Ta₂N(10-10) on Fm-3m ZrN(100)", "family": "joints between two conductors", "design": {"substrate": "ZrN", "film": "Ta2N", "fit": 1}, "method": "One abrupt interface between two stoichiometric slabs in vacuum, at 0 K, with the film strained to the substrate. Indices are on the axes of each space group's standard setting. Each crystal was relaxed beforehand in r²SCAN+rVV10 in VASP. The learned potential PET-MAD ranked its faces and endings, and with D3 chose the arrangement, and but for magnetic metals and some other magnets set the film's thinning and inner displacements and each slab's far face, which DFT holds as they are. r²SCAN+rVV10 in our DFT code (PAW, 480 eV, dipole correction) relaxed up to 6 Å on each side of the interface, and the same atoms of each slab alone, for up to three pairs of endings. The values are those of the pair with the highest work of separation less the cost of its two cuts, which is the potential's less what the bare slabs gain in DFT.", "check_against_measurements": {"summary": "The works were compared with published values for 30 pairs. The 6 pairs of solid elements, whose values rest on estimated surface energies, were 0.27 J/m² off (root mean square), but the 24 of a metal on a carbide, nitride or boride, mostly measured as liquid drops and then raised by 28% (the median by which the solid metals' calculated surface energies exceed their liquids' measured surface tensions), were 1.3 J/m² too high on average, and their differences hardly beat predicting none (1.15 against 1.26 J/m²). The work functions of 41 faces, nearly all of elements, were 0.31 eV off, and 0.11 eV too low on average. Works between other compounds, and the distance, are unchecked. About a fifth of the library was added after this comparison: most of its magnets, ordered alloys and semimetals, every crystal of over 24 atoms, and those with Pr, Nd or a noble gas.", "properties": {"work of separation": {"bar": "missed, with an error in a change of 1.18 J/m², against a bar of 0.45 and 1.44 for predicting no change", "least_change_taken_as_resolved": "1.45 J/m²"}, "contact potential": {"bar": "missed, with an error in a change of 0.41 eV, against a bar of 0.30 and 0.82 for predicting no change", "least_change_taken_as_resolved": "0.45 eV"}}}, "warnings": ["Nothing tests how far the two crystals would react in time, or whether this interface could be grown. Other faces, endings or oxygen contents can give very different values."], "substrate": {"formula": "ZrN", "space_group": "Fm-3m", "lattice_lengths_A": [4.58, 4.58, 4.58], "face": "(100)", "cells_in_the_ending": 1, "outer_planes_before_relaxing": "ZrN, ZrN at 2.3 Å", "on_the_relaxed_bare_face": "each element's outermost atom lies at a depth of 0.0 Å for N and 0.1 Å for Zr", "bare_work_function_eV": 2.12}, "film": {"formula": "Ta2N", "space_group": "P-31m", "lattice_lengths_A": [5.279, 5.279, 4.923], "face": "(10-10)", "cells_in_the_ending": 1, "outer_planes_before_relaxing": "Ta₂N, Ta₂N at 1.5 Å", "on_the_relaxed_bare_face": "each element's outermost atom lies at a depth of 0.0 Å for N and 0.1 Å for Ta", "note": "The lattice lengths are the unstrained crystal's, and the bare levels the strained film's.", "bare_work_function_eV": 4.27}, "fit": "2 cells of Ta₂N(10-10) on 5 of ZrN(100), with [1-21-3] along [01-3], in 52.4 Å² and 114 atoms; the film is strained by +4.0% and −3.0% in the plane and −0.6% along its normal", "values": {"work_of_separation_J_per_m2": 2.84, "shortest_distance_across_A": 2.2, "contact_potential_eV": 2.14}, "standard_errors": {}, "definitions": {"work_of_separation_J_per_m2": "The energy to part the interface into two relaxed slabs, with the film still strained.", "shortest_distance_across_A": "The shortest distance between an atom of the substrate and one of the film.", "contact_potential_eV": "The film's work function less the substrate's, on the bare faces that join."}, "search": ["the learned potential PET-MAD, with D3's dispersion, relaxed 32 placings, and has a work of separation of 2.91 J/m² for this one", "ZrN ends, before relaxing and in one cell of its face, in ZrN, ZrN at 2.3 Å", "Ta₂N ends, before relaxing and in one cell of its face, in Ta₂N, Ta₂N at 1.5 Å"], "other_endings": [], "bonding": "shortest distance across 2.20 Å (Ta–N, the film's atom first); contacts within 1.17 times their covalent radii and 0.7 Å of both atoms' shortest: Ta–N 7.6 per nm² at 2.20–2.67 Å, N–Zr 3.8 per nm² at 2.24 Å, Ta–Zr 3.8 per nm² at 2.79 Å", "structure": {"cell_A": [[3.239, 6.477, 0.0], [-6.477, 3.239, 0.0], [0.0, 0.0, 40.32]], "symbols": "Zr N Zr N Zr N Zr N Zr N Zr N Zr N Zr N Zr N Zr N Zr N Zr N Zr N Zr N Zr N Zr N Zr N Zr N Zr N Zr N Zr N Zr N Zr N Zr N Zr N Zr N Zr N Zr N Zr N Zr N Ta Ta N Ta Ta N Ta Ta N Ta Ta N Ta Ta N Ta Ta N Ta Ta N Ta Ta N Ta Ta N Ta Ta N Ta Ta N Ta Ta N Ta Ta N Ta Ta N Ta Ta N Ta Ta N Ta Ta N Ta Ta N", "substrate_atoms": 60, "positions_from_the_learned_potential_A": [[-1.62, 4.86, 7.38], [-3.23, 6.48, 7.17], [-3.24, 3.24, 9.56], [-1.62, 4.86, 9.53], [-1.62, 4.86, 11.84], [-0.0, 3.24, 11.84], [-3.24, 3.24, 14.13], [-1.62, 4.86, 14.13], [-1.66, 4.86, 16.46], [-3.26, 3.23, 16.51], [-3.27, 3.17, 19.06], [-1.64, 4.78, 18.81], [-1.62, 8.1, 7.38], [-6.47, 3.24, 7.17], [-3.24, 6.48, 9.56], [-1.62, 8.1, 9.53], [-1.62, 8.1, 11.84], [-0.0, 6.48, 11.84], [-3.24, 6.48, 14.13], [-1.62, 8.1, 14.13], [-1.62, 8.1, 16.36], [-3.22, 6.48, 16.51], [-3.2, 6.54, 19.07], [-1.62, 8.1, 19.35], [-4.86, 4.86, 7.38], [0.0, 3.24, 7.17], [-3.24, 9.71, 9.56], [-4.86, 4.86, 9.53], [-4.86, 4.86, 11.84], [-3.24, 3.24, 11.84], [0.0, 0.0, 14.13], [-4.86, 4.86, 14.13], [-4.81, 4.86, 16.46], [-6.45, 3.24, 16.42], [-0.09, 0.15, 18.67], [-4.83, 4.94, 18.81], [1.62, 4.86, 7.38], [0.0, 6.48, 7.17], [-0.0, 3.24, 9.56], [1.62, 4.86, 9.53], [1.62, 4.86, 11.84], [-3.24, 6.48, 11.84], [0.0, 3.24, 14.13], [1.62, 4.86, 14.13], [1.66, 4.85, 16.37], [0.0, 3.24, 16.39], [0.0, 3.24, 18.61], [1.64, 4.89, 18.53], [-1.62, 1.62, 7.38], [-3.23, 3.24, 7.17], [-0.0, 6.48, 9.56], [-1.62, 1.62, 9.53], [-1.62, 1.62, 11.84], [-0.0, 0.0, 11.84], [0.0, 6.48, 14.13], [-1.62, 1.62, 14.13], [-1.66, 1.63, 16.37], [-0.02, 6.47, 16.42], [0.08, 6.33, 18.67], [-1.64, 1.59, 18.53], [-1.2, 3.98, 33.01], [-0.42, 7.35, 33.0], [-2.43, 2.42, 33.15], [-1.2, 1.46, 31.62], [-3.67, 3.38, 31.62], [-0.81, 5.66, 31.71], [-0.42, 7.12, 30.13], [-1.2, 4.2, 30.13], [-2.43, 2.42, 30.1], [-3.64, 3.38, 28.59], [-1.22, 1.46, 28.59], [-0.0, 3.23, 28.61], [-0.4, 7.15, 27.09], [-1.24, 4.17, 27.09], [-3.24, 4.85, 27.09], [-1.21, 1.45, 25.57], [-3.65, 3.38, 25.59], [-1.62, 8.09, 25.56], [-1.19, 4.22, 24.05], [-0.35, 7.13, 24.08], [-2.4, 2.45, 24.06], [-1.16, 1.55, 22.43], [-3.64, 3.41, 22.59], [-5.67, 3.99, 22.54], [-0.45, 7.37, 21.21], [-1.38, 4.37, 20.97], [-2.44, 2.55, 21.05], [-2.82, 8.84, 33.01], [1.2, 2.49, 33.0], [-4.05, 7.28, 33.15], [-2.81, 6.32, 31.62], [1.19, 5.0, 31.62], [-5.67, 4.04, 31.71], [-5.28, 5.5, 30.13], [-2.82, 9.06, 30.13], [-4.05, 7.28, 30.1], [1.21, 5.0, 28.59], [-2.84, 6.32, 28.59], [-1.62, 8.09, 28.61], [-5.25, 5.53, 27.09], [-2.86, 9.03, 27.09], [1.61, 6.47, 27.09], [-2.84, 6.32, 25.59], [1.2, 5.01, 25.57], [-0.0, 3.23, 25.56], [-2.89, 9.05, 24.08], [-5.29, 5.48, 24.05], [-4.08, 7.25, 24.06], [-2.84, 6.29, 22.59], [1.16, 4.91, 22.44], [-0.8, 5.72, 22.54], [-5.1, 5.34, 20.97], [-2.78, 8.81, 21.21], [-4.04, 7.16, 21.05]], "relaxed_positions_A": [[-1.62, 4.86, 7.38], [-3.23, 6.48, 7.17], [-3.24, 3.24, 9.56], [-1.62, 4.86, 9.53], [-1.62, 4.86, 11.84], [0.0, 3.24, 11.84], [-3.24, 3.24, 14.13], [-1.62, 4.86, 14.13], [-1.65, 4.84, 16.48], [-3.26, 3.23, 16.52], [-3.27, 3.15, 19.05], [-1.64, 4.78, 18.78], [-1.62, 8.1, 7.38], [-6.47, 3.24, 7.17], [-3.24, 6.48, 9.56], [-1.62, 8.1, 9.53], [-1.62, 8.1, 11.84], [0.0, 6.48, 11.84], [-3.24, 6.48, 14.13], [-1.62, 8.1, 14.13], [-1.62, 8.1, 16.45], [-3.21, 6.49, 16.52], [-3.21, 6.57, 19.05], [-1.62, 8.1, 18.96], [-4.86, 4.86, 7.38], [0.0, 3.24, 7.17], [-3.24, 9.71, 9.56], [-4.86, 4.86, 9.53], [-4.86, 4.86, 11.84], [-3.24, 3.24, 11.84], [0.0, 0.0, 14.13], [-4.86, 4.86, 14.13], [-4.83, 4.88, 16.48], [-6.46, 3.25, 16.43], [-0.07, 0.11, 18.67], [-4.84, 4.94, 18.77], [1.62, 4.86, 7.38], [0.0, 6.48, 7.17], [-0.0, 3.24, 9.56], [1.62, 4.86, 9.53], [1.62, 4.86, 11.84], [-3.24, 6.48, 11.84], [0.0, 3.24, 14.13], [1.62, 4.86, 14.13], [1.66, 4.86, 16.38], [-0.0, 3.24, 16.37], [0.0, 3.24, 18.58], [1.64, 4.88, 18.53], [-1.62, 1.62, 7.38], [-3.23, 3.24, 7.17], [-0.0, 6.48, 9.56], [-1.62, 1.62, 9.53], [-1.62, 1.62, 11.84], [0.0, 0.0, 11.84], [0.0, 6.48, 14.13], [-1.62, 1.62, 14.13], [-1.66, 1.62, 16.38], [-0.01, 6.47, 16.43], [0.07, 6.37, 18.67], [-1.64, 1.6, 18.53], [-1.2, 3.99, 33.01], [-0.42, 7.36, 33.0], [-2.43, 2.43, 33.15], [-1.19, 1.47, 31.62], [-3.66, 3.38, 31.62], [-0.8, 5.67, 31.72], [-0.41, 7.13, 30.13], [-1.2, 4.21, 30.13], [-2.43, 2.43, 30.1], [-3.64, 3.39, 28.59], [-1.21, 1.46, 28.6], [0.0, 3.24, 28.61], [-0.39, 7.16, 27.09], [-1.23, 4.18, 27.09], [-3.24, 4.86, 27.09], [-1.19, 1.46, 25.56], [-3.67, 3.4, 25.55], [-1.62, 8.1, 25.56], [-1.2, 4.21, 24.05], [-0.35, 7.13, 24.07], [-2.42, 2.45, 24.06], [-1.18, 1.57, 22.45], [-3.66, 3.44, 22.54], [-5.71, 4.04, 22.54], [-0.44, 7.34, 21.24], [-1.37, 4.39, 20.92], [-2.44, 2.54, 21.04], [-2.82, 8.85, 33.01], [1.2, 2.5, 33.0], [-4.05, 7.29, 33.15], [-2.81, 6.33, 31.62], [1.2, 5.0, 31.62], [-5.66, 4.05, 31.72], [-5.27, 5.51, 30.13], [-2.82, 9.07, 30.13], [-4.05, 7.29, 30.1], [1.22, 5.01, 28.59], [-2.83, 6.32, 28.6], [-1.62, 8.1, 28.61], [-5.25, 5.54, 27.09], [-2.85, 9.03, 27.09], [1.62, 6.48, 27.09], [-2.81, 6.32, 25.56], [1.19, 5.02, 25.56], [0.0, 3.24, 25.56], [-2.89, 9.06, 24.07], [-5.28, 5.5, 24.05], [-4.06, 7.26, 24.06], [-2.82, 6.27, 22.54], [1.18, 4.9, 22.45], [-0.77, 5.67, 22.54], [-5.1, 5.32, 20.92], [-2.79, 8.85, 21.24], [-4.04, 7.17, 21.04]], "largest_force_eV_per_A": 0.063}, "run_times": ["structure search with the learned potential PET-MAD and D3 (114 atoms): 115 s on 16 vCPUs (AMD EPYC).", "r²SCAN+rVV10 relaxation of a slab in our DFT code, 3 runs (54 to 114 atoms): 28 to 231 s each on 16 vCPUs (AMD EPYC, Intel Xeon).", "r²SCAN+rVV10 single point of a slab in our DFT code, 3 runs (54 to 114 atoms): 74 to 541 s each on 16 vCPUs (Intel Xeon)."]}